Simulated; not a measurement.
{"formula": "RhVO4", "space_group": "Pnc2", "property": "band gap", "method": {"name": "HSE06, without phonons or spin–orbit coupling, but for the values that name the coupling", "program": "dft", "known_error": "In our tests on 13 compounds of Ru, Rh or Os without moments, to which it gave under 2.3 eV, HSE06's gap was always wider than the measured one, by 0.35 eV on average."}, "notes": ["HSE06's band edges were sought on its k-mesh, at points where the ground state's bands lie at or near their edges, and where its own levels pointed to a narrower gap. So a place that symmetry doesn't fix is usually taken from those bands, and is only rough.", "Coordinates of k are in the reciprocal axes of the conventional cell."], "values": {"band_gap_eV": 1.3, "gap_type": "indirect", "valence_top_at": "zone-boundary point k = (0.5, 0, 0)", "conduction_bottom_at": "near k = (0.14, 0.49, 0.48)", "least_direct_gap_eV": 1.74, "least_direct_gap_at": "near k = (0.14, 0.49, 0.48)", "band_gap_with_spin_orbit_eV": 1.3}, "structure": {"cell": {"a": 4.894, "b": 4.381, "c": 5.618}, "sites": [["Rh", "2a", 0, 0, 0], ["V", "2b", 0.5, 0, 0.3339], ["O", "4c", 0.1913, 0.2243, 0.2587], ["O", "4c", 0.3425, 0.7425, 0.5223]], "relaxed_in": "r²SCAN", "starting_structure": "a calculated one from the Alexandria database"}, "ground_state": {"method": "r²SCAN", "program": "dft", "energy_above_hull_meV_per_atom": 12, "band_gap_eV": 0.24, "magnetic_order": "none"}, "notes_on_the_results": {"notes": ["Spin–orbit coupling doesn't change the gap in r²SCAN on this structure, and so is taken not to change HSE06's.", "The remaining notes are on the crystal's structure and ground state.", "The crystal lies 12 meV per atom above another structure of this formula, one from our own calculations in space group Cmcm."]}, "run_times": {"this_property": ["HSE06 single point with band energies (12 atoms, 128 k-points, bands at 4 k-points): 27 s on 16 vCPUs (AMD EPYC).", "r²SCAN+SOC single point with band energies (12 atoms, 120 k-points, with a search for the band edges over many further k-points): 24 s on 16 vCPUs (AMD EPYC).", "Together these used 14 vCPU-minutes.", "Of these, the runs added for a study of the band edges with spin–orbit coupling (methods run: r²SCAN+SOC) used 6.4 vCPU-minutes.", "A calculation may also rest on runs that weren't added for it."]}}